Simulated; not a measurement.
{"formula": "LiFeMoO4Cl", "space_group": "P2_1/m", "property": "electric field gradients and quadrupole couplings", "method": {"name": "r²SCAN+U (U = 2.5 eV on Fe and 2.7 eV on Mo)", "program": "dft", "known_error": "In our tests on 74 crystals, none a known magnet or with a U, 83 quadrupole couplings lay typically 10% from the measured ones, but small ones can be far off, and in four salts with nearly degenerate d orbitals Fe's Mössbauer splittings were mostly 1.6 to 3 times too large."}, "notes": ["The gradients are for atoms at rest. Vzz is the tensor's principal value of largest size. A coupling is the size of eQVzz/h, for the isotope's tabulated quadrupole moment Q (Stone, IAEA, INDC(NDS)-0833, 2021). A site's number counts its element's sites in the structure's order.", "The gradients are those of the magnetic state, whose order, uneven filling of the orbitals or slight distortion can give a site a gradient or an asymmetry that the structure's symmetry forbids. Where it makes a site's atoms differ, the largest is given. An NQR line leaves out the hyperfine field of that order, which would split it.", "The remaining notes are on the crystal's structure and ground state.", "In our tests on oxides, the gap in r²SCAN with a U missed measured ones by 0.5 eV on average, and was about as often too wide as too narrow.", "r²SCAN+U can choose the wrong magnetic order, or give one to a crystal that really has none."], "caution": "The crystal's structure or ground state is in some doubt; see the notes after the results.", "values": {"sites": {"Li": {"Vzz_1e21_V_per_m2": 0.099, "asymmetry": 0.77, "isotope": "7Li", "quadrupole_coupling_size_MHz": 0.096, "highest_NQR_line_MHz": 0.052}, "Fe": {"Vzz_1e21_V_per_m2": 14.8, "asymmetry": 0.35}, "Mo": {"Vzz_1e21_V_per_m2": -1.57, "asymmetry": 0.18, "isotope": "95Mo", "quadrupole_coupling_size_MHz": 0.836, "highest_NQR_line_MHz": 0.249}, "O1": {"Vzz_1e21_V_per_m2": 2.86, "asymmetry": 0.19, "isotope": "17O", "quadrupole_coupling_size_MHz": 1.77, "highest_NQR_line_MHz": 0.528}, "O2": {"Vzz_1e21_V_per_m2": 3.06, "asymmetry": 0.13, "isotope": "17O", "quadrupole_coupling_size_MHz": 1.9, "highest_NQR_line_MHz": 0.567}, "O3": {"Vzz_1e21_V_per_m2": 3.55, "asymmetry": 0.46, "isotope": "17O", "quadrupole_coupling_size_MHz": 2.2, "highest_NQR_line_MHz": 0.634}, "Cl": {"Vzz_1e21_V_per_m2": 8.5, "asymmetry": 0.23, "Vzz_axis": "along a (towards a neighbouring Fe)", "isotope": "35Cl", "quadrupole_coupling_size_MHz": 16.8, "highest_NQR_line_MHz": 8.47}}}, "structure": {"cell": {"a": 5.061, "b": 6.879, "c": 7.094, "beta": 91.85}, "sites": [["Li", "2a", 0, 0, 0], ["Fe", "2e", 0.3193, 0.25, 0.2505], ["Mo", "2e", 0.5002, 0.25, 0.7632], ["O", "2e", 0.2467, 0.25, 0.9316], ["O", "2e", 0.3526, 0.25, 0.5389], ["O", "4f", 0.2975, 0.5396, 0.2058], ["Cl", "2e", 0.8119, 0.25, 0.2261]], "relaxed_in": "r²SCAN+U (U = 2.5 eV on Fe and 2.7 eV on Mo)", "starting_structure": "a measured one from the Crystallography Open Database"}, "ground_state": {"method": "r²SCAN+U", "program": "dft", "energy_above_hull_meV_per_atom": 0, "magnetic_order": "antiferromagnetic"}, "notes_on_the_results": {"notes": ["By Löwdin's projections, Cl's p orbital along the axis of Vzz holds 1.82 electrons, and the two across it 1.93 each on average. These counts move charge from anions to cations, so they compare only between sites with like neighbours, and to about 0.03 electron. In our tests an imbalance of under 0.2 electron followed the gradient poorly.", "The remaining notes are on the crystal's structure and ground state.", "The electrons with a U may settle in several states, and this is the lowest that a search found in this cell."]}, "run_times": {"this_property": ["r²SCAN+U single point with electric field gradients (32 atoms, 90 k-points, spin-polarised): 66 s on 16 vCPUs (AMD EPYC).", "r²SCAN+U single point (32 atoms, 90 k-points, spin-polarised): 83 s on 16 vCPUs (AMD EPYC).", "Together these used 40 vCPU-minutes."]}}